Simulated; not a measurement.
{"formula": "In2Ga9Sn", "space_group": "P4/mmm", "property": "optical response and colour of a metal", "method": {"name": "r²SCAN", "program": "dft", "known_error": "In our tests on 21 metals, its reflectance near 633 nm missed the measured one by 4 percentage points in the median, but by 19 to 28 in copper, TiN and AuAl₂, and in an earlier test by 38 in VN."}, "notes": ["The spectrum is that of independent particles, without local fields or spin–orbit coupling. The free electrons' damping isn't calculated, but taken as 0.1 eV. The transitions between bands are smeared by 0.1 eV, and their lifetimes, which would smooth peaks and dips, are left out.", "A reflectance is a flat surface's at normal incidence, and the colour is that of its mirror reflection in daylight. They and ε are means over polarisations. The film is free-standing and has that mean ε, and the sunlight is AM1.5G. The sphere is far smaller than the wavelength, and a value for a range is a mean over photon energy.", "The lowest plasmon is taken as the first energy at which ε₁ rises through zero with an ε₂ under 2, or under 5 if that zero is sharp. The strongest peak of energy loss can lie far higher. Over 8 eV ε₁ often grazes zero, so the plasmon can be many eV wide, and another zero could have counted. Its energy hasn't been tested against measurement.", "The remaining notes are on the crystal's structure and ground state.", "r²SCAN puts grey tin, the reference for Sn, about 0.1 eV per atom too far below white tin, the metal (against the real difference in Mehl et al., arXiv:2010.07168). So a metal's formation energy can be about 0.1 eV too high for each Sn atom, as our fit to measured intermetallics also finds, with a wide scatter. That changes its energy above the hull only where elemental Sn is a competing phase."], "values": {"unscreened_plasma_energy_of_free_electrons_eV": 10.11, "least_unscreened_plasma_energy_over_polarisations_eV": 9.92, "polarisation_of_plasmon_and_onset": "none, as they are those of the mean ε", "lowest_plasmon_eV": 13.01, "interband_onset_eV": null, "reflectance_percent": {"450 nm": 91, "550 nm": 91, "633 nm": 90, "650 nm": 90}, "permittivity_at_633_nm": {"ε1": -54, "ε2": 22}, "interband_ε2": {"0.5 eV": 171, "0.75 eV": 54, "1 eV": 32, "1.25 eV": 29, "1.5 eV": 35, "2 eV": 19, "3 eV": 5.3, "5 eV": 1.1}, "plasmonic_quality_−ε1/ε2_at_633_nm": 2.4, "colour_CIELAB": {"L*": 96, "a*": 0, "b*": 0, "C*": 0}, "sunlight_absorbed_by_an_opaque_piece_percent": 9, "daylight_through_a_10_nm_film_percent": 9, "width_of_hyperbolic_range_eV": 0.0, "absorption_of_a_small_sphere_in_water_um2_per_um3": {"400 to 700 nm": 2.6, "700 to 1350 nm": 0.87}, "mean_interband_ε2_from_800_to_2500_nm": 50}, "structure": {"cell": {"a": 4.34, "c": 12.911}, "sites": [["In", "2g", 0, 0, 0.3334], ["Ga", "1c", 0.5, 0.5, 0], ["Ga", "2e", 0, 0.5, 0.5], ["Ga", "2h", 0.5, 0.5, 0.3385], ["Ga", "4i", 0, 0.5, 0.1684], ["Sn", "1a", 0, 0, 0]], "relaxed_in": "r²SCAN", "starting_structure": "a calculated one from the Alexandria database"}, "ground_state": {"method": "r²SCAN", "program": "dft", "energy_above_hull_meV_per_atom": 160, "magnetic_order": "none"}, "notes_on_the_results": {"notes": ["The free electrons' plasma energy is 10.11 eV (10.2 across c and 9.9 along c). With the transitions between bands, the lowest plasmon lies at 13.01 eV, where the mean ε₁ rises through zero and ε₂, with the free electrons' part, is 0.05.", "Up to 8 eV, the mean ε₂ of the transitions between bands has a local peak of 38 at 1.6 eV. It is already over 1 at 0.3 eV, the lowest energy that is looked at, so no onset is given. A clear window, in which it stays under 1 just above the plasmon, is looked for only where the plasmon lies under 5 eV.", "The absorption of a small sphere of it in water has no strong, clear peak between 0.5 and 5 eV, but rises to 28 μm² per μm³ by 5 eV. The sphere's plasmon needs ε₁ near −3.5 and a small ε₂."]}, "run_times": {"this_property": ["r²SCAN single point with independent-particle optics (12 atoms, 256 k-points, 128-point k-mesh for the optics, 154 bands, k·p interpolation between the k-points): 7.6 min on 4 vCPUs (Intel Xeon)."]}}